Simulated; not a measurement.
{"material": "amorphous SiO₂/largely crystalline HfO₂ with an oxide layer of 75% Be and 25% Mg", "family": "dipole layers between amorphous silica and largely crystalline hafnia", "design": {"dopant": "Be", "codopant": "Mg", "share": 25}, "added_cations_1e14_per_cm2": {"Be": 5.44, "Mg": 1.81}, "method": "Learned potentials made this structure. NEP89 quenched the two films, and PET-MAD relaxed them, and then, with every mass set to 25 u, melted the middle of the stack at 5000 K, held it at 3200 K for 4.5 ps, cooled it to 1400 K in 9 ps and then to 100 K, and relaxed it. r²SCAN at 500 eV (PAW, Γ point, dipole correction) then relaxed it for up to 12 steps, towards 0.12 eV/Å. Atoms tagged 0 stayed where the potentials put them, and those tagged 2 moved as one body. The undoped stacks' and crystalline oxides' values were calculated beforehand in the DFT code, with the same PAW files. A threshold shift is the vacuum step of a blank, which is the same stack with a layer of HfO₂, less this stack's.", "check_against_measurements": "This method missed its check: for six elements, differences between mean shifts were 0.32 V off, where 0.25 was allowed and predicting no change gives 0.44. That supports a large change's direction, and not its size. The other quantities are unchecked. No measured shift was compared for Be.", "limits": "There is no silicon channel, gate metal or fixed charge, and the layer was put at the interface by hand. The potentials have no explicit long-range electrostatics. PET-MAD's energies favour large dipoles more than r²SCAN's do, so it probably exaggerates differences between layers. The slab's free faces can set its gap. The melt's height is fixed by an assumed volume for each oxide, which the added thickness mostly repeats.", "note": "This is one small glass. Its step scatters from glass to glass by 0.6 to 1.2 V, depending on the layer, so only the mean of many is a prediction. A state's shares are as the DFT code divides it among the atoms, and another division would give other shares.", "zero_of_the_shifts": "The blank only adds HfO₂ to HfO₂, which should shift nothing, yet its vacuum step lies 0.26 ± 0.05 V from that of the stack with no layer, for an unknown cause. So the zero of these shifts is unsure by about that much, and those from the blank were mostly more negative than the measured ones.", "threshold_shift_of_all_cells_V": {"mean": 0.016, "standard_error": 0.08, "cells": 127, "mean_from_the_stack_with_no_layer": 0.277}, "r2SCAN": {"vacuum_step_hafnia_less_silica_eV": -1.169, "slab_gap_eV": 3.995, "highest_filled_state_shares": {"O": 0.95, "Si": 0.03, "Hf": 0.0, "Be": 0.01, "Mg": 0.01}, "lowest_empty_state_shares": {"O": 0.4, "Si": 0.0, "Hf": 0.6, "Be": 0.0, "Mg": 0.0}, "threshold_shift_V": -0.197, "largest_force_left_eV_per_angstrom": 0.077, "dopants": {"Be": {"effective_coordination_number": 2.79, "oxygen_bond_angstrom": 1.527, "share_of_its_oxygens_on_Si": 0.73, "share_of_its_oxygens_on_Hf": 0.2}, "Mg": {"effective_coordination_number": 3.75, "oxygen_bond_angstrom": 1.994, "share_of_its_oxygens_on_Si": 0.75, "share_of_its_oxygens_on_Hf": 0.38}}, "Si_O_Si_bridges": 40, "oxygens_on_one_Si": 16, "O_O_bonds": 0}, "structure_from_the_learned_potentials": {"cell_angstrom": [10.5, 10.5, 28.0], "elements": "O O O O O Si Si O Si Si Si Si O O O O O O Si O O O Si O Si Si O Si Si O O O O O O Si O O O O Si O O O O Si Si Si O O O Si Si Si O O O O O O O Si O O O Si O O Si Si O O Hf O O O Hf Hf O O O O Hf O O Hf O O Hf O Hf O O O Hf O O O O O Hf Hf O O O O O O O Hf O O O O O O O Hf Hf Hf Hf O O O O O Hf O O Hf Hf O O Hf Hf O O Hf Hf O Hf Hf O O O Be Be O O Mg Be O Be O Be O Be Mg O O", "tags": "0001110111010010110000111011001110100011000101001010110000100111100011111221121121211121112222111222211222222112111211222111222222121121121112211111111111111111", "positions_angstrom": [[0.65, 7.372, 8.771], [7.923, 1.244, 9.0], [8.606, 9.774, 5.987], [0.229, 2.424, 15.05], [2.916, 0.443, 11.174], [7.593, 7.056, 10.136], [7.054, 9.508, 6.43], [6.411, 8.047, 10.645], [8.106, 2.829, 9.335], [5.742, 8.267, 12.118], [3.577, 5.791, 7.362], [1.82, 8.253, 14.359], [9.646, 9.429, 8.295], [1.666, 3.479, 5.435], [9.017, 7.819, 10.307], [0.365, 2.667, 7.533], [9.596, 3.166, 12.858], [5.017, 5.181, 10.412], [6.63, 6.561, 7.165], [2.725, 1.775, 7.057], [2.504, 6.864, 6.763], [7.392, 6.573, 8.61], [4.93, 1.245, 15.235], [0.492, 1.314, 11.473], [6.375, 4.568, 11.072], [6.426, 0.661, 8.737], [5.354, 0.689, 9.982], [9.577, 2.123, 11.662], [10.016, 9.482, 6.727], [9.395, 3.806, 5.662], [9.402, 2.947, 10.269], [7.544, 5.693, 11.014], [2.07, 9.748, 13.581], [0.58, 0.2, 6.544], [4.913, 1.714, 12.276], [1.262, 1.297, 7.546], [8.175, 3.65, 7.975], [7.003, 2.709, 5.736], [6.792, 3.299, 10.153], [3.603, 2.969, 10.214], [0.353, 3.848, 6.386], [1.536, 0.612, 8.975], [5.041, 6.431, 7.454], [5.072, 10.312, 14.608], [3.737, 4.37, 6.616], [2.394, 5.477, 13.071], [5.783, 1.675, 6.045], [3.136, 2.977, 6.051], [8.365, 1.086, 11.904], [4.432, 2.27, 5.318], [1.454, 1.138, 16.935], [7.929, 3.869, 6.389], [3.474, 4.687, 10.199], [1.35, 0.318, 10.545], [6.676, 9.743, 8.003], [6.801, 7.912, 6.26], [5.627, 1.62, 7.68], [6.175, 0.134, 5.603], [2.588, 5.222, 11.425], [0.434, 5.36, 7.003], [0.163, 8.031, 6.31], [10.246, 8.493, 9.501], [0.664, 9.343, 10.566], [6.159, 4.027, 12.572], [1.758, 7.001, 13.302], [0.928, 6.899, 7.216], [2.892, 5.455, 8.793], [7.207, 5.324, 6.278], [4.233, 1.562, 10.844], [10.466, 3.77, 14.105], [1.33, 4.313, 13.458], [9.749, 4.919, 14.918], [10.274, 2.611, 17.148], [1.57, 0.197, 20.669], [10.314, 8.302, 22.679], [6.88, 6.599, 18.974], [6.855, 7.88, 17.259], [3.317, 1.614, 21.152], [5.973, 2.346, 14.64], [6.041, 7.015, 13.09], [6.819, 0.244, 22.624], [1.582, 3.765, 17.022], [10.315, 6.862, 21.156], [5.124, 6.451, 17.031], [3.082, 8.111, 15.346], [8.571, 5.218, 18.57], [5.066, 7.977, 20.865], [3.371, 1.377, 18.916], [1.57, 0.06, 18.612], [5.034, 3.66, 17.071], [5.067, 9.45, 22.254], [8.578, 5.449, 20.67], [3.316, 0.245, 22.625], [8.563, 7.975, 20.868], [3.235, 2.683, 17.304], [6.907, 8.306, 15.198], [5.151, 8.968, 17.117], [6.813, 8.303, 22.682], [5.066, 2.728, 20.862], [6.818, 5.493, 22.624], [5.067, 4.2, 22.253], [1.533, 5.238, 18.547], [3.147, 9.34, 18.442], [10.319, 5.494, 22.629], [3.317, 5.495, 22.627], [3.317, 8.305, 22.68], [8.578, 0.197, 20.67], [1.569, 5.447, 20.67], [10.319, 0.243, 22.627], [10.26, 7.748, 17.067], [10.321, 1.352, 18.976], [8.567, 2.726, 20.867], [6.863, 9.35, 18.816], [0.082, 9.281, 18.417], [1.592, 6.722, 17.175], [1.566, 7.975, 20.869], [6.699, 9.483, 12.814], [3.52, 7.692, 17.206], [3.315, 6.865, 21.154], [6.814, 6.864, 21.156], [1.567, 9.45, 22.255], [3.384, 6.588, 19.033], [8.651, 6.436, 16.903], [3.279, 4.108, 18.814], [5.071, 0.201, 20.669], [10.319, 3.053, 22.677], [8.567, 9.449, 22.254], [6.815, 3.054, 22.678], [1.57, 2.726, 20.865], [1.569, 4.199, 22.254], [8.628, 10.432, 18.502], [3.319, 3.053, 22.679], [8.586, 8.982, 17.09], [5.056, 5.16, 18.571], [6.816, 1.616, 21.154], [10.247, 6.584, 18.992], [7.129, 5.652, 14.976], [8.57, 4.199, 22.254], [5.111, 10.388, 18.537], [6.773, 1.364, 18.985], [6.838, 2.647, 17.369], [10.318, 1.612, 21.153], [5.068, 5.45, 20.668], [6.842, 4.049, 18.827], [3.689, 5.236, 13.924], [7.331, 0.171, 12.23], [3.192, 9.765, 12.474], [3.408, 1.824, 15.31], [8.545, 1.348, 17.064], [5.523, 5.214, 14.018], [6.955, 7.03, 14.38], [5.305, 1.151, 16.88], [6.23, 9.4, 14.406], [8.423, 3.869, 16.831], [5.741, 2.658, 13.133], [10.255, 4.05, 18.647], [8.434, 5.189, 15.663], [1.662, 0.98, 14.897], [0.482, 8.417, 15.296], [4.248, 8.79, 12.086]]}, "structure_after_r2SCAN": {"cell_angstrom": [10.5, 10.5, 28.0], "elements": "O O O O O Si Si O Si Si Si Si O O O O O O Si O O O Si O Si Si O Si Si O O O O O O Si O O O O Si O O O O Si Si Si O O O Si Si Si O O O O O O O Si O O O Si O O Si Si O O Hf O O O Hf Hf O O O O Hf O O Hf O O Hf O Hf O O O Hf O O O O O Hf Hf O O O O O O O Hf O O O O O O O Hf Hf Hf Hf O O O O O Hf O O Hf Hf O O Hf Hf O O Hf Hf O Hf Hf O O O Be Be O O Mg Be O Be O Be O Be Mg O O", "tags": "0001110111010010110000111011001110100011000101001010110000100111100011111221121121211121112222111222211222222112111211222111222222121121121112211111111111111111", "positions_angstrom": [[0.65, 7.372, 8.771], [7.923, 1.244, 9.0], [8.606, 9.774, 5.987], [0.365, 2.54, 14.944], [2.96, 0.469, 11.126], [7.62, 7.06, 10.124], [7.054, 9.508, 6.43], [6.415, 8.032, 10.595], [8.149, 2.819, 9.33], [5.774, 8.289, 12.067], [3.577, 5.791, 7.362], [1.944, 8.366, 14.271], [9.646, 9.429, 8.295], [1.666, 3.479, 5.435], [9.028, 7.844, 10.31], [0.365, 2.667, 7.533], [9.64, 3.241, 12.79], [5.108, 5.173, 10.27], [6.63, 6.561, 7.165], [2.725, 1.775, 7.057], [2.504, 6.864, 6.763], [7.392, 6.573, 8.61], [5.088, 1.312, 15.137], [0.573, 1.355, 11.48], [6.421, 4.596, 11.036], [6.426, 0.661, 8.737], [5.374, 0.713, 9.986], [9.658, 2.167, 11.623], [10.016, 9.482, 6.727], [9.395, 3.806, 5.662], [9.49, 2.934, 10.198], [7.606, 5.703, 11.004], [2.165, 9.854, 13.489], [0.58, 0.2, 6.544], [4.89, 1.784, 12.263], [1.262, 1.297, 7.546], [8.175, 3.65, 7.975], [7.003, 2.709, 5.736], [6.876, 3.281, 10.206], [3.621, 3.004, 10.184], [0.353, 3.848, 6.386], [1.536, 0.612, 8.975], [5.041, 6.431, 7.454], [5.232, 10.372, 14.536], [3.737, 4.37, 6.616], [2.491, 5.562, 13.041], [5.783, 1.675, 6.045], [3.136, 2.977, 6.051], [8.458, 1.118, 11.861], [4.432, 2.27, 5.318], [1.634, 1.281, 16.81], [7.929, 3.869, 6.389], [3.544, 4.719, 10.166], [1.383, 0.329, 10.545], [6.676, 9.743, 8.003], [6.801, 7.912, 6.26], [5.627, 1.62, 7.68], [6.175, 0.134, 5.603], [2.766, 5.344, 11.413], [0.434, 5.36, 7.003], [0.163, 8.031, 6.31], [10.262, 8.506, 9.503], [0.678, 9.363, 10.565], [6.121, 4.112, 12.533], [1.859, 7.087, 13.254], [0.928, 6.899, 7.216], [2.892, 5.455, 8.793], [7.207, 5.324, 6.278], [4.253, 1.609, 10.82], [10.565, 3.866, 13.988], [1.41, 4.374, 13.284], [9.898, 5.046, 14.794], [10.451, 2.748, 17.038], [1.757, 0.344, 20.532], [10.502, 8.449, 22.542], [7.06, 6.727, 18.842], [7.035, 8.016, 17.159], [3.505, 1.76, 21.016], [6.126, 2.41, 14.539], [6.059, 7.06, 13.066], [7.006, 0.39, 22.487], [1.76, 3.909, 16.891], [10.503, 7.009, 21.019], [5.289, 6.568, 16.887], [3.229, 8.262, 15.232], [8.75, 5.344, 18.443], [5.253, 8.123, 20.729], [3.547, 1.515, 18.788], [1.753, 0.2, 18.487], [5.21, 3.783, 16.928], [5.254, 9.596, 22.117], [8.765, 5.595, 20.533], [3.504, 0.391, 22.488], [8.751, 8.121, 20.731], [3.402, 2.815, 17.176], [7.072, 8.36, 15.09], [5.331, 9.088, 17.016], [7.0, 8.449, 22.545], [5.254, 2.875, 20.725], [7.005, 5.64, 22.488], [5.254, 4.346, 22.116], [1.721, 5.376, 18.412], [3.314, 9.474, 18.302], [10.507, 5.64, 22.492], [3.504, 5.641, 22.49], [3.505, 8.451, 22.543], [8.765, 0.343, 20.533], [1.756, 5.593, 20.533], [10.506, 0.389, 22.49], [10.421, 7.877, 16.964], [10.511, 1.502, 18.848], [8.754, 2.872, 20.73], [7.048, 9.489, 18.703], [0.26, 9.433, 18.277], [1.765, 6.863, 17.055], [1.753, 8.122, 20.732], [6.773, 9.493, 12.717], [3.695, 7.825, 17.078], [3.502, 7.011, 21.018], [7.002, 7.01, 21.019], [1.754, 9.596, 22.118], [3.567, 6.719, 18.895], [8.822, 6.552, 16.77], [3.463, 4.237, 18.677], [5.259, 0.348, 20.532], [10.506, 3.199, 22.54], [8.754, 9.595, 22.118], [7.002, 3.2, 22.541], [1.757, 2.872, 20.728], [1.756, 4.345, 22.117], [8.81, 10.565, 18.374], [3.506, 3.2, 22.542], [8.754, 9.112, 16.97], [5.238, 5.284, 18.432], [7.003, 1.762, 21.017], [10.419, 6.73, 18.859], [7.262, 5.694, 14.881], [8.757, 4.345, 22.117], [5.289, 10.512, 18.421], [6.946, 1.5, 18.853], [7.017, 2.77, 17.236], [10.505, 1.759, 21.016], [5.255, 5.596, 20.531], [7.02, 4.176, 18.689], [3.732, 5.306, 13.971], [7.485, 0.141, 12.162], [3.278, 9.846, 12.397], [3.574, 1.905, 15.195], [8.726, 1.473, 16.945], [5.577, 5.251, 14.053], [7.047, 7.064, 14.298], [5.479, 1.261, 16.769], [6.358, 9.433, 14.313], [8.612, 3.99, 16.717], [5.78, 2.721, 13.063], [10.444, 4.194, 18.529], [8.593, 5.3, 15.558], [1.803, 1.098, 14.78], [0.615, 8.554, 15.202], [4.298, 8.84, 12.021]]}, "run_times": ["melt and quench of 2 cells with the learned potential PET-MAD, 64 runs (160 atoms): 1,995 to 9,053 s each on 4 vCPUs (AMD EPYC, Intel Xeon).", "r²SCAN relaxation, 128 runs (160 atoms): 138 to 1,126 s each on 16 vCPUs (AMD EPYC, Intel Xeon).", "HSE06 single point, 4 runs (160 atoms): 583 to 738 s each on 16 vCPUs (Intel Xeon)."]}